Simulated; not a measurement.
{"formula": "Sr6BiAl(BO3)6", "space_group": "R-3", "property": "vacancy", "of": {"defect": "O vacancy", "site": ["O", "18f", 0.0322, 0.866, 0.1572], "charge": 0}, "method": {"name": "r²SCAN supercell, relaxed in a fixed cell", "program": "dft", "known_error": "In 25 pure metals the vacancy's energy was 0.3 eV from the measured one on average and up to 1.1 eV off, and O's in twelve oxides 0.8 eV and up to 1.9; no alloy or metallic compound was checked, and of magnetic compounds only two oxides, whose O vacancies were 0.3 and 0.9 eV too high."}, "notes": ["It is in a supercell of 128 atoms that repeats every 12.2 Å.", "In the compound the chemical potential of O is at most its element's, and wherever it is lower, the vacancy costs less by as much.", "Only the neutral defect was calculated, though in a crystal with a gap a charged one may cost less.", "An element's sites are numbered in the order in which the structure lists them.", "The values leave out spin–orbit coupling.", "The remaining notes are on the crystal's structure and ground state.", "With spin–orbit coupling a gap in r²SCAN is usually too narrow, so it needn't be nearer the real one than the gap without."], "structure": {"cell": {"a": 12.234, "c": 9.146}, "sites": [["Sr", "18f", 0.0419, 0.472, 0.3039], ["Bi", "3a", 0, 0, 0], ["Al", "3b", 0, 0, 0.5], ["B", "18f", 0.0572, 0.1914, 0.2471], ["O", "18f", 0.0073, 0.2619, 0.1965], ["O", "18f", 0.0322, 0.866, 0.1572], ["O", "18f", 0.0386, 0.1485, 0.3896]], "relaxed_in": "r²SCAN", "starting_structure": "a calculated one from the Materials Cloud three-dimensional crystals database, as copied in the data set Massive Atomic Diversity"}, "values": {"formation_energy_with_its_atom_put_in_its_element_eV": 5.49, "the_same_with_no_atom_moved_eV": 5.94, "element_as": "O₂ molecules", "change_of_net_moment_muB": 0.0}, "ground_state": {"method": "r²SCAN", "program": "dft", "energy_above_hull_meV_per_atom": 0, "magnetic_order": "none"}, "notes_on_the_results": {"notes": ["Of the sites that DFT relaxed, the cheapest is O2.", "Relaxing moves the nearest atom, B, by 0.11 Å inwards. The distances that shorten by 0.4 Å or more, to under 3.6 Å, are 1 B–Bi from 3.07 to 2.64 Å and 1 Bi–O from 3.92 to 3.51 Å.", "The crystal's gap in r²SCAN is 4.77 eV, and the vacancy leaves 2.0 electrons in it, about 1.3 eV above the valence band, and 2.0 empty states in it, about 4.3 eV above the valence band. Further empty levels lie down to about 0.2 eV under the conduction band.", "A learned potential (PET-OMat) gave DFT its first guesses, and found no other low minimum by pushing the atoms around this vacancy. Also relaxed: O1, 1.14 eV higher (its largest move is B's 0.15 Å and its highest filled level lies about 2.0 eV above the valence band); O3, 1.26 eV higher (its largest move is B's 0.23 Å and its highest filled level lies about 1.8 eV above the valence band).", "The remaining notes are on the crystal's structure and ground state.", "Without spin–orbit coupling, a wide gap in r²SCAN of an oxide of Bi is typically within about 10% of the measured edge of absorption."]}, "run_times": {"this_property": ["The learned potential PET-OMat, relaxations of a supercell with a vacancy (127 atoms, 3 defect positions): 94 s on 16 vCPUs (Intel Xeon).", "r²SCAN relaxation in a fixed cell, 4 runs (4 k-points): from 23 s (128 atoms, 7 steps) to 98 s (127 atoms, 10 steps) on 16 vCPUs, summing to 3.7 min.", "r²SCAN single point, 11 runs: from 9 s (32 atoms, 4×4×4 k-mesh) to 2.5 min (127 atoms, 4 k-points, spin-polarised) on 16 vCPUs, summing to 9.5 min.", "r²SCAN single point (32 atoms, 16 k-points): 16 s on 4 vCPUs (Intel Xeon).", "Together these used 4.0 vCPU-hours.", "Its runs, timed or not, include those on the perfect crystal, but not any shared ones behind its element's energy."]}}